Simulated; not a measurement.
{"formula": "ZrNiRu2B", "space_group": "P4/mmm", "property": "magnetic ground state among collinear orders", "method": {"name": "r²SCAN", "program": "dft", "known_error": "On metals of V to Ni other than oxides and halides in our tests, it told rightly whether a magnet has a net moment or is an antiferromagnet in 82 of 96, made strong magnets' net moments 14% too large on average, and gave moments to 13 of 22 that have no magnetic order. Its competing phases and elements may have used any of our builds. Put on one zero, their energies agreed within 0.13 meV per atom in nine of ten, but about one magnetic run in fifty ended in another state."}, "notes": ["The moments are spins alone, and a site's is that within a sphere whose radius is about 0.4 of its atom's shortest bond.", "Moments that are too large can reverse the polarisation's sign, as they do in iron.", "In our tests r²SCAN made most magnetic metals' net moments too large, a few by over half. A weak moment can be several times too large, and even a large one may not be real."], "caution": "Some of these results are doubtful; see the notes after them.", "values": {"magnetic_order": "ferromagnetic", "kind_of_order_is_decided_in_this_method": true, "net_moment_μB_per_formula_unit": 0.91, "magnetisation_T": 0.16, "site_moments_μB": {"Zr": -0.08, "Ni": 0.38, "Ru": 0.31}, "spin_polarisation_at_fermi_level_percent": -68, "list_of_orders": [{"order": "parallel spins", "energy_meV_per_magnetic_atom": 0}, {"order": "spins opposed in all of the Ni–Ni pairs at 3.84 Å and all at 4.14 Å (no moment on Ru)", "energy_meV_per_magnetic_atom": 18.2}, {"order": "spins opposed in none of the Ni–Ni pairs at 3.84 Å and half at 4.14 Å (0.1 μB on Ni and 0.2 μB on only half of the Ru)", "energy_meV_per_magnetic_atom": 20}, {"order": "no moments", "energy_meV_per_magnetic_atom": 22}]}, "structure": {"cell": {"a": 4.136, "c": 3.844}, "sites": [["Zr", "1a", 0, 0, 0], ["Ni", "1c", 0.5, 0.5, 0], ["Ru", "2e", 0, 0.5, 0.5], ["B", "1d", 0.5, 0.5, 0.5]], "relaxed_in": "r²SCAN", "starting_structure": "a calculated one from the Alexandria database"}, "ground_state": {"method": "r²SCAN", "program": "dft", "energy_above_hull_meV_per_atom": 25}, "notes_on_the_results": {"notes": ["By their coarse meshes of k-points, the list's energies can be several meV off.", "The polarisation is averaged over about 0.1 eV, and is negative since it favours the minority spin.", "DFT often gives a metal weak moments that the real one lacks, so this one's may not be real.", "This is the lowest state found from nine collinear starts. The list's distances and energies, per Ni or Ru atom, are from rougher runs with fewer k-points, on the structure relaxed from parallel spins. With the full k-points, and relaxed only where that promised a gain, the best other state lies 17.6 meV per Ni or Ru atom higher."]}}